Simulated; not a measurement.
{"material": "bilayer LiInI₄O₁₂", "family": "bilayers of layered halides, oxides and other crystals", "design": {"layer": "LiInI4O12"}, "joint": "bilayer LiInI₄O₁₂", "method": "Two layers in vacuum, at 0 K, with their atoms and lattice relaxed in r²SCAN+rVV10 (PAW, 500 eV, and 700 eV for the lattice). They are also pressed up to 1.2 Å closer and relaxed again, and the lower minimum is kept. Stiffnesses are those between the layers' centres of mass, with each plane of atoms free to move as a whole, and that for shear is the mean of two directions. The parted layers keep the joint's lattice. Where a crystal has two unlike gaps that alternate, only one is calculated. Band gaps are found on a k-mesh, where any spin–orbit shift is r²SCAN's, and any shift to HSE06 is interpolated from a mesh that may be coarser. Energies and forces have no spin–orbit coupling or dipole correction. No other stacking, magnetic order or charge-density wave is sought.", "check_against_measurements": {"summary": "The gap was compared with those of 43 bulk crystals (Crystallography Open Database), 36 of them with halogens outermost. On the 40 that gave a value it was 0.02 Å too wide on average, and 0.11 Å off in a change between two of them, against 1.0 Å for predicting none. Only three had gaps under 2 Å, which came out about 0.16 Å too narrow, and without them the error is 0.09 Å against 0.46. All but one had at most 8 atoms in a layer's cell, as only half of the list does. The comparison leaves out hydroxides, which are unchecked, and five layers with pnictogens outermost that had been compared earlier, one of which was 1.1 Å wider than its bulk crystal. The stiffnesses were compared with 13 crystals' each, nearly all from a bulk crystal's elastic constants or vibrations, which needn't be a bilayer's. A change in the shear stiffness was off by a factor of 2.3, against 2.7 for predicting none, and one in the normal stiffness by a factor of 2.6, which is no better than predicting none. Without that same pnictogen the factors are 1.5 and 1.9. The work of separation is unchecked.", "properties": {"gap between the layers": {"bar": "met", "least_change_taken_as_resolved": "0.35 Å"}}, "failed": {"normal stiffness": "an error in a change of 0.96 in the logarithm, against a bar of 0.25 and 0.88 for predicting no change"}}, "start": "The layers began as they lie in a library's structure of the crystal, in space group 2, which a learned potential had relaxed. Their gap began at 1.23 Å. Once relaxed, they were pressed 0.7 Å closer and relaxed again, which led to the same energy, within 0.002 J/m².", "spins": "The calculation has no spin polarisation.", "k_mesh": [14, 9], "values": {"normal_stiffness_GPa_per_nm": 121.8, "breathing_mode_per_cm": 39.2, "breathing_mode_share_of_rigid_motion": 0.91, "shear_stiffness_GPa_per_nm": 42.0, "shear_modes_per_cm": [17.9, 25.1], "gap_between_outermost_nuclei_angstrom": 1.264, "nearest_atoms": "O–I", "nearest_distance_angstrom": 2.64, "work_of_separation_J_per_m2": 0.608, "rigid_pull_angstrom_and_J_per_m2": [[-0.36, 0.1948], [-0.18, 0.0396], [0.0, 0.0], [0.18, 0.0264], [0.36, 0.0865], [0.54, 0.1602], [0.72, 0.2358], [0.9, 0.3068], [1.08, 0.3704]], "one_layer_as_it_lies_in_the_joint": {"method": "HSE06 plus r²SCAN's spin–orbit shift", "band_gap_eV": 4.57}, "bilayer": {"method": "HSE06 plus r²SCAN's spin–orbit shift", "band_gap_eV": 4.62}}, "structure_before_relaxing": {"lattice_angstrom": [[4.978, 0.0, 0.0], [-4.9007, 6.5919, 0.0], [0.0, 0.0, 30.24]], "symbols": ["Li", "O", "O", "O", "O", "O", "O", "I", "In", "I", "I", "I", "O", "O", "O", "O", "O", "O", "Li", "O", "O", "O", "O", "O", "O", "I", "In", "I", "I", "I", "O", "O", "O", "O", "O", "O"], "positions_angstrom": [[-2.473, 6.204, 10.79], [-1.798, 4.562, 11.986], [1.214, 4.51, 9.907], [-1.048, 5.923, 9.107], [1.753, 1.254, 9.594], [3.719, 1.305, 11.673], [-3.897, 6.484, 12.473], [-2.43, 4.648, 13.768], [2.466, 2.908, 10.79], [-0.026, 4.544, 8.529], [2.385, 1.167, 7.812], [-0.019, 1.272, 13.05], [-1.338, 3.39, 14.506], [-1.472, 6.16, 14.239], [1.075, 2.677, 12.466], [-1.12, 3.139, 9.114], [1.293, 2.426, 7.073], [-3.474, 6.248, 7.34], [-2.595, 5.428, 19.45], [-1.921, 3.786, 20.646], [1.091, 3.734, 18.567], [-1.171, 5.147, 17.767], [1.631, 0.477, 18.254], [3.597, 0.529, 20.333], [-4.02, 5.708, 21.133], [-2.552, 3.872, 22.428], [2.344, 2.132, 19.45], [-0.148, 3.768, 17.19], [2.262, 0.391, 16.472], [-0.142, 0.496, 21.711], [-1.46, 2.614, 23.167], [-1.594, 5.384, 22.9], [0.952, 1.901, 21.126], [-1.242, 2.363, 17.774], [1.17, 1.65, 15.734], [-3.596, 5.472, 16.001]], "layer": [0, 0, 0, 0, 0, 0, 0, 0, 0, 0, 0, 0, 0, 0, 0, 0, 0, 0, 1, 1, 1, 1, 1, 1, 1, 1, 1, 1, 1, 1, 1, 1, 1, 1, 1, 1]}, "structure": {"lattice_angstrom": [[4.806, 0.0144, 0.0], [-4.7115, 6.4353, 0.0], [0.0, 0.0, 30.24]], "symbols": ["Li", "O", "O", "O", "O", "O", "O", "I", "In", "I", "I", "I", "O", "O", "O", "O", "O", "O", "Li", "O", "O", "O", "O", "O", "O", "I", "In", "I", "I", "I", "O", "O", "O", "O", "O", "O"], "positions_angstrom": [[-2.373, 6.012, 10.88], [-1.75, 4.409, 12.025], [1.169, 4.367, 9.915], [-1.133, 5.672, 9.272], [1.638, 1.121, 9.72], [3.526, 1.219, 11.752], [-3.754, 6.271, 12.455], [-2.388, 4.488, 13.769], [2.351, 2.797, 10.839], [-0.093, 4.366, 8.606], [2.155, 1.05, 7.945], [-0.044, 1.186, 13.092], [-1.292, 3.247, 14.488], [-1.416, 5.969, 14.228], [0.976, 2.594, 12.467], [-1.056, 2.917, 9.236], [1.25, 2.486, 7.354], [-3.634, 6.131, 7.43], [-2.485, 5.354, 19.36], [-1.784, 3.809, 20.52], [1.133, 3.725, 18.488], [-1.104, 5.094, 17.785], [1.604, 0.521, 18.215], [3.49, 0.578, 20.325], [-3.725, 5.693, 20.968], [-2.301, 3.881, 22.295], [2.308, 2.148, 19.401], [-0.103, 3.745, 17.148], [2.241, 0.442, 16.471], [-0.054, 0.564, 21.634], [-1.397, 2.445, 22.886], [-1.224, 5.234, 22.81], [0.909, 2.013, 21.004], [-1.123, 2.336, 17.773], [1.145, 1.684, 15.752], [-3.443, 5.396, 16.012]], "layer": [0, 0, 0, 0, 0, 0, 0, 0, 0, 0, 0, 0, 0, 0, 0, 0, 0, 0, 1, 1, 1, 1, 1, 1, 1, 1, 1, 1, 1, 1, 1, 1, 1, 1, 1, 1]}, "run_times": ["r²SCAN+rVV10 relaxation of the lattice in the DFT code, 2 runs (36 atoms): 1,656 to 1,756 s each on 16 vCPUs (AMD EPYC).", "r²SCAN+rVV10 relaxation, 3 runs (18 to 36 atoms): 578 to 970 s each on 16 vCPUs (AMD EPYC).", "r²SCAN+rVV10 single points, 34 runs (36 atoms): 219 to 1,773 s each on 16 vCPUs (AMD EPYC, Intel Xeon).", "r²SCAN+rVV10 band edges, 4 runs (18 to 36 atoms): 14 to 76 s each on 16 vCPUs (AMD EPYC, Intel Xeon).", "r²SCAN spin–orbit band edges, 2 runs (18 to 36 atoms): 124 to 542 s each on 60 vCPUs (AMD EPYC, Intel Xeon).", "HSE06 band edges, 2 runs (18 to 36 atoms): 390 to 2,993 s each on 16 vCPUs (Intel Xeon)."]}